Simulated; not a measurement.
{"formula": "V2Mo5Cr", "space_group": "Pbam", "property": "magnetic ground state among collinear orders", "method": {"name": "r²SCAN", "program": "dft", "known_error": "On metals of V to Ni other than oxides and halides in our tests, it told rightly whether a magnet has a net moment or is an antiferromagnet in 82 of 96, made strong magnets' net moments 14% too large on average, and gave moments to 13 of 22 that have no magnetic order. Its competing phases and elements may have used any of our builds. Put on one zero, their energies agreed within 0.13 meV per atom in nine of ten, but about one magnetic run in fifty ended in another state."}, "notes": ["The moments are spins alone, and a site's is that within a sphere whose radius is about 0.4 of its atom's shortest bond.", "A label such as Mo1 counts that element's sites, in the structure's order.", "r²SCAN puts the magnetic metals Cr, Fe and Co too low in energy beside many of their compounds, so one that has been made can seem unstable, most of all where that element is among its competing phases.", "Plain r²SCAN's moments in the antiferromagnetic metals that we tested were about right where the measured ones are large, but 1 to 2 μB too high where those are about 2 μB or less. Plain r²SCAN also gives moments, small or large, to many metals that have no magnetic order."], "caution": "Some of these results are doubtful; see the notes after them.", "values": {"magnetic_order": "antiferromagnetic", "kind_of_order_is_decided_in_this_method": true, "net_moment_μB_per_formula_unit": 0.0, "site_moments_μB": {"V": [0.51, -0.51], "Mo1": [0.18, -0.18], "Mo2": [0.19, -0.19], "Cr": [1.27, -1.27]}, "list_of_orders": [{"order": "the ground state's order (spins opposed in all of the Cr–V pairs at 2.66 Å, none of the V–V pairs at 4.32 Å, none at 4.34 Å and all at 4.36 Å)", "energy_meV_per_magnetic_atom": -4.3}, {"order": "Cr opposed to V (spins opposed in all of the Cr–V pairs at 2.66 Å, none of the V–V pairs at 4.32 Å, none at 4.34 Å and none at 4.36 Å) (0.4 μB on V and 1.0 μB on Cr)", "energy_meV_per_magnetic_atom": 0}, {"order": "spins opposed in all of the Cr–V pairs at 2.66 Å, all of the V–V pairs at 4.32 Å, none at 4.34 Å and half at 4.36 Å (0.3 μB on V and 0.9 μB on Cr)", "energy_meV_per_magnetic_atom": 1.6}]}, "structure": {"cell": {"a": 6.149, "b": 12.307, "c": 3.086}, "sites": [["V", "4g", 0.2482, 0.1243, 0], ["Mo", "2b", 0, 0, 0.5], ["Mo", "4g", 0.2428, 0.3773, 0], ["Mo", "4h", 0.0048, 0.7485, 0.5], ["Cr", "2d", 0, 0.5, 0.5]], "relaxed_in": "r²SCAN", "starting_structure": "a calculated one from the Alexandria database"}, "ground_state": {"method": "r²SCAN", "program": "dft", "energy_above_hull_meV_per_atom": 71}, "notes_on_the_results": {"notes": ["By their coarse meshes of k-points, the list's energies can be several meV off.", "Spins are opposed in all of the Cr–V pairs at 2.67 Å and in none of the Cr–Cr pairs at 3.09 Å. The spins form alternating (010) layers, 1.5 to 3.1 Å apart.", "This is the lowest state found from 33 collinear starts. The list's distances and energies, per V or Cr atom, are from rougher runs with fewer k-points, on the structure relaxed from parallel spins. With the two compared states relaxed and with the full k-points, this state lies 4.2 meV per V or Cr atom below the state that parallel spins led to. Some spins of a parallel start turned over by themselves, so there is no relaxed parallel state to compare with. The list leaves out the state without moments, which lies at +5.3."]}}